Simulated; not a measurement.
{"formula": "Cu3WSe4", "space_group": "P-43m", "property": "orbital make-up of the electronic states", "method": {"name": "r²SCAN, with Löwdin's projections of the states", "program": "our DFT code", "known_error": "In our tests on 61 crystals, our DFT code and VASP agreed within 0.05 eV on a centre and 1 point on a share nine times in ten, but another choice of orbitals often changes a share by 10 to 60% of itself, and typically moves a centre by 0.1 eV, or by 0.3 for an early metal's d and 0.7 for a metal's p."}, "notes": ["Our DFT code projects the states on free atoms' orbitals, made orthogonal by Löwdin's method, and our own script averages over energy, so counts and shares are approximate.", "A shell's centre is the mean energy of the middle 80% of its filled states, over all its element's atoms, and its marks are the means around their 10% and 90% points. Its count includes its share of the bonds, so a formally empty shell has one too.", "Energies are from the Fermi level, and states are counted down to −12 eV, or −17 for W 5d and Se 4p. A shell may have gaps between its marks, so its centre is a mean and needn't be a level. Weight in a distant band can pull a mark far out, and the centre too.", "Densities of states are of both spins, and are converged to about 5%, except beside narrow peaks and in dips. Those at the Fermi level are averaged over about 0.1 eV, so beside a steep edge they take in its tail.", "The rest of the states lies in shells that aren't named, such as most elements' outer s, or in no orbital, as between the atoms. Most metals' empty p shells aren't projected on, so their neighbours' counts and shares take in part of that weight.", "These states are calculated without spin–orbit coupling, which would split Se 4p and W 5d.", "The remaining notes are on the crystal's structure and ground state.", "The magnetic orders were compared without spin–orbit coupling, which is strong on W, and can change which is lowest.", "r²SCAN can give a metal moments that are too large, or that the real one lacks, and can choose the wrong order."], "caution": "The crystal's structure or ground state is in some doubt; see the notes after the results.", "structure": {"cell": {"a": 5.631}, "sites": [["Cu", "3c", 0, 0.5, 0.5], ["W", "1b", 0.5, 0.5, 0.5], ["Se", "4e", 0.2514, 0.2514, 0.2514]], "relaxed_in": "r²SCAN", "starting_structure": "a calculated one from the Alexandria database"}, "values": {"filled_shells": {"Cu 3d": {"electrons_per_atom": 9.7, "centre_eV": -3.68, "lower_mark_eV": -5.3, "upper_mark_eV": -2.5}, "W 5d": {"electrons_per_atom": 5.0, "centre_eV": -4.52, "lower_mark_eV": null, "upper_mark_eV": -1.2}, "Se 4p": {"electrons_per_atom": 4.5, "centre_eV": -4.9, "lower_mark_eV": -6.8, "upper_mark_eV": -2.2}}, "states_at_the_fermi_level_per_eV_per_atom": 0.54, "mean_states_per_eV_per_atom_in_ranges_from_the_fermi_level": {"−1.5 to 0 eV": 0.084, "−0.3 to 0 eV": 0.37, "0 to 0.3 eV": 0.52, "0 to 1.5 eV": 0.75}, "shares_at_the_fermi_level_percent": {"W 5d": 48, "Se 4p": 34, "Cu 3d": 14, "the rest": 5}, "states_at_the_fermi_level_per_eV_per_atom_of_its_element": {"Cu 3d": 0.2, "W 5d": 2.05, "Se 4p": 0.36}}, "ground_state": {"method": "r²SCAN", "program": "our DFT code", "energy_above_hull_meV_per_atom": 76, "magnetic_order": "ferromagnetic", "kind_of_order_is_decided_in_this_method": false}, "notes_on_the_results": {"notes": ["Part of W 5d lies far down, among the s bands, which pull its lower mark down to −8.7 eV, so that isn't given as a value.", "Within 1.5 eV of the Fermi level the density of states, per eV and atom and averaged over about 0.1 eV, is highest (1.42) at +0.65 eV. It stays above half of that from +0.33 to +1.13 eV. Unaveraged, it is under 0.002, as in a gap or a very light band, from about −1.42 to −0.47 eV.", "The remaining notes are on the crystal's structure and ground state.", "The magnetic order is undecided, since the lowest states are too close to rank with confidence."]}, "run_times": {"this_property": ["Our DFT code, r²SCAN single point with density of states (8 atoms, 7×7×7 k-mesh, 12×12×12 k-mesh for the density of states, spin-polarised): 72 s on 16 vCPUs (AMD EPYC)."]}}